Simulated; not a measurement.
{"formula": "Fe4CoPtSi2", "space_group": "P-4m2", "property": "optical response and colour of a metal", "method": {"name": "r²SCAN", "program": "dft", "known_error": "In our tests on 21 metals, its reflectance near 633 nm missed the measured one by 4 percentage points in the median, but by 19 to 28 in copper, TiN and AuAl₂, and in an earlier test by 38 in VN."}, "notes": ["The spectrum is that of independent particles, without local fields or spin–orbit coupling. The free electrons' damping isn't calculated, but taken as 0.1 eV. The transitions between bands are smeared by 0.1 eV, and their lifetimes, which would smooth peaks and dips, are left out.", "A reflectance is a flat surface's at normal incidence, and the colour is that of its mirror reflection in daylight. They and ε are means over polarisations. The film is free-standing and has that mean ε, and the sunlight is AM1.5G. The sphere is far smaller than the wavelength, and a value for a range is a mean over photon energy.", "These are the figures of the magnetic order that is given, and can change much with that order. The plasma energy and colour can be far off if the moments are false.", "The lowest plasmon is taken as the first energy at which ε₁ rises through zero with an ε₂ under 2, or under 5 if that zero is sharp. The strongest peak of energy loss can lie far higher. Over 8 eV ε₁ often grazes zero, so the plasmon can be many eV wide, and another zero could have counted. Its energy hasn't been tested against measurement.", "The remaining notes are on the crystal's structure and ground state.", "r²SCAN puts the magnetic metals Cr, Fe and Co too low in energy beside many of their compounds, so one that has been made can seem unstable, most of all where that element is among its competing phases.", "r²SCAN can give a metal moments that are too large, or that the real one lacks, and can choose the wrong order."], "structure": {"cell": {"a": 4.036, "c": 5.763}, "sites": [["Fe", "1a", 0, 0, 0], ["Fe", "1c", 0.5, 0.5, 0.5], ["Fe", "2g", 0, 0.5, 0.2309], ["Co", "1b", 0.5, 0.5, 0], ["Pt", "1d", 0, 0, 0.5], ["Si", "2g", 0, 0.5, 0.762]], "relaxed_in": "r²SCAN", "starting_structure": "a calculated one from the Open Quantum Materials Database"}, "values": {"unscreened_plasma_energy_of_free_electrons_eV": 5.22, "least_unscreened_plasma_energy_over_polarisations_eV": 5.14, "polarisation_of_plasmon_and_onset": "none, as they are those of the mean ε", "lowest_plasmon_eV": 20.6, "interband_onset_eV": null, "reflectance_percent": {"450 nm": 50, "550 nm": 53, "633 nm": 59, "650 nm": 60}, "permittivity_at_633_nm": {"ε1": -4.5, "ε2": 22}, "interband_ε2": {"0.5 eV": 20, "0.75 eV": 12, "1 eV": 15, "1.25 eV": 21, "1.5 eV": 28, "2 eV": 20, "3 eV": 11, "5 eV": 9.0}, "plasmonic_quality_−ε1/ε2_at_633_nm": 0.21, "colour_CIELAB": {"L*": 79, "a*": 1, "b*": 4, "C*": 4}, "sunlight_absorbed_by_an_opaque_piece_percent": 43, "daylight_through_a_10_nm_film_percent": 24, "width_of_hyperbolic_range_eV": 0.0, "absorption_of_a_small_sphere_in_water_um2_per_um3": {"400 to 700 nm": 17, "700 to 1350 nm": 5.3}, "mean_interband_ε2_from_800_to_2500_nm": 18}, "ground_state": {"method": "r²SCAN", "program": "dft", "energy_above_hull_meV_per_atom": 37, "magnetic_order": "ferromagnetic"}, "notes_on_the_results": {"notes": ["The free electrons' plasma energy is 5.22 eV (5.3 across c and 5.1 along c). The mean ε₁ first rises through zero at 1.06 eV, but with an ε₂ of 18 that is too damped to count as a plasmon. The lowest zero that is sharp, or has little loss, is the plasmon at 20.60 eV.", "Up to 8 eV, the mean ε₂ of the transitions between bands has a local peak of 31 at 1.6 eV. It is already over 1 at 0.3 eV, the lowest energy that is looked at, so no onset is given. A clear window, in which it stays under 1 just above the plasmon, is looked for only where the plasmon lies under 5 eV.", "The absorption of a small sphere of it in water has no strong, clear peak between 0.5 and 5 eV, but rises to 46 μm² per μm³ by 5 eV. The sphere's plasmon needs ε₁ near −3.5 and a small ε₂.", "From 7.32 eV to 7.64 eV, ε₁ is negative for one polarisation and positive for another, and that is the widest of several such stretches. But to count as hyperbolic it has to be larger in size than ε₂ in both, and no such range is 0.05 eV wide. Within that stretch it comes nearest at 7.61 eV, where ε is −0.16 + 7.4i across c and 0.22 + 8.4i along c."]}, "run_times": {"this_property": ["r²SCAN single point with independent-particle optics (8 atoms, 864 k-points, 123 bands, k·p interpolation between the k-points, spin-polarised): 7.0 min on 4 vCPUs (Intel Xeon)."]}}